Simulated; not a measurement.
{"material": "amorphous Hf₅₄Si₃₃Al₁₃ oxide", "family": "amorphous high-κ oxides", "design": {"base": "Hf", "second": "Si", "second_percent": 33, "third": "Al", "third_percent": 13, "fourth": null, "fourth_percent": 0, "nitrogen": 0}, "nominal_atomic_percent": {"Al": 4.43, "Hf": 18.4, "O": 65.93, "Si": 11.24}, "method": "One cell of this glass, which learned potentials quenched from the melt and DFT then relaxed. One cell's values scatter about the glass's. Springs kept the hot anions from pairing. So fast a quench leaves more disorder than a real glass has, and the composition may really crystallise or unmix. VASP then calculated the cells in r²SCAN+rVV10 at one k-point, without spin. A cell counts as relaxed if no force is over 0.15 eV/Å. A learned potential proposes how the ions follow a strain or a field, and directions in which it slides are pinned. That can leave one cell's modulus a fifth too high. The moduli are Voigt's averages, an upper bound. Neighbours are counted within 1.32 times the cation's usual distance to its three nearest anions, and their means are over the cations. The mean bond length averages each kind of bond's median. The formation energy is from the elements' crystals and molecules, whose runs had their own cutoff and k-meshes, with no correction. The electrons' responses are plain r²SCAN's. The spectrum is of independent electrons on a finer mesh, with the empty bands raised by HSE06's shift. Tauc's line is fitted where α is 30,000 to 200,000 per cm, and no gap is given where it ends well below the cells' lowest transitions. The index is at 633 nm, from ε∞ in a finite field, with that spectrum's dispersion.", "check_against_measurements": {"summary": "Against measurements on dense films and bulk glasses of oxides and oxynitrides, this method's mean error, and its root-mean-square error in a change, were: density 1% low and 5% (45 cases); Young's modulus 18% low and 21% (29 cases); index 1% high and 3% (34 cases); dielectric constant κ 3% low and 37% (76 cases); Tauc gap 13% low and 23% (31 cases, and 1 with no value). Over amorphous materials of all sorts, they were 1% high and 2% for 50 bond lengths, and 1% high and 13% for 53 coordination numbers. No formation energy or thermal conductivity was compared.", "properties": {"density": {"bar": "met", "least_change_taken_as_resolved": "12%"}, "Young's modulus": {"bar": "missed, with an error in a change of 21% (23% among films), against a bar of 11% and 64% for predicting no change", "least_change_taken_as_resolved": "26%"}, "refractive index": {"bar": "missed, with an error in a change of 4.1% among films, against a bar of 3.5% and 19% for predicting no change", "least_change_taken_as_resolved": "7%"}, "dielectric constant κ": {"bar": "missed, with an error in a change of 37% (45% among films), against a bar of 15% and 90% for predicting no change", "least_change_taken_as_resolved": "57%"}, "Tauc gap": {"bar": "missed, with an error in a change of 23%, against a bar of 9% and 39% for predicting no change", "least_change_taken_as_resolved": "26%"}, "mean bond length": {"bar": "missed, with an error in a change of 2.7% among films, against a bar of 2% and 22% for predicting no change", "least_change_taken_as_resolved": "4%"}, "mean coordination number": {"bar": "missed, with an error in a change of 13% (15% among films), against a bar of 10% and 69% for predicting no change", "least_change_taken_as_resolved": "17%"}}}, "atoms_in_the_cell": {"Al": 4, "Hf": 18, "O": 64, "Si": 11}, "density_g_per_cm3": 5.517, "youngs_modulus_gpa": 101.766, "mean_coordination": 5.273, "mean_bond_length_angstrom": 1.951, "formation_energy_ev_per_atom": -3.35, "static_dielectric_constant": 8.641, "refractive_index": 1.742, "tauc_gap_ev": 5.923, "bulk_modulus_gpa": 81.378, "shear_modulus_gpa": 39.396, "electronic_dielectric_constant": 2.97, "hse06_gap_between_levels_at_gamma_ev": 5.857, "failures": [], "structure_from_the_learned_potential": {"cubic_cell_side_angstrom": 11.212, "positions_angstrom": {"Al": [[0.812, 6.369, 0.226], [0.35, 11.127, 4.499], [3.599, 8.358, 6.356], [10.369, 9.176, 0.686]], "Hf": [[7.812, 5.022, 7.33], [4.734, 4.287, 1.56], [7.897, 1.913, 8.42], [5.556, 4.93, 4.327], [0.599, 0.459, 1.74], [9.475, 6.919, 10.197], [7.215, 8.238, 5.375], [10.207, 10.984, 9.576], [8.83, 3.281, 4.916], [4.633, 7.6, 2.821], [6.546, 6.707, 0.166], [10.505, 3.83, 9.686], [2.199, 2.835, 8.005], [8.239, 0.277, 2.796], [5.974, 7.732, 8.224], [5.257, 3.452, 9.796], [2.168, 6.174, 4.261], [8.366, 4.399, 1.571]], "O": [[6.86, 0.236, 1.26], [3.796, 4.172, 8.071], [0.965, 5.704, 5.757], [9.015, 5.154, 8.958], [3.588, 6.957, 7.511], [5.204, 2.507, 0.663], [6.819, 1.88, 10.226], [2.681, 3.218, 1.106], [3.316, 8.912, 2.196], [6.509, 8.07, 1.797], [4.834, 3.417, 3.312], [7.27, 9.881, 3.567], [2.307, 7.062, 10.903], [6.656, 3.583, 8.387], [9.751, 9.023, 10.167], [9.684, 3.93, 0.199], [7.741, 2.477, 1.559], [0.576, 10.375, 8.673], [9.24, 4.276, 3.268], [8.548, 11.055, 8.484], [7.666, 7.134, 6.967], [5.371, 8.556, 6.409], [0.823, 9.52, 1.305], [0.296, 2.465, 1.752], [8.712, 3.011, 6.982], [9.816, 1.87, 9.345], [6.445, 5.172, 2.348], [4.904, 7.183, 9.912], [2.012, 0.826, 0.359], [7.447, 7.289, 9.686], [10.27, 0.087, 3.232], [0.959, 5.142, 1.423], [3.558, 2.233, 9.777], [8.442, 6.312, 0.636], [1.245, 7.485, 3.071], [6.592, 0.825, 7.384], [9.601, 5.214, 6.198], [3.939, 5.177, 5.589], [2.262, 3.017, 5.989], [3.765, 5.744, 3.034], [0.326, 10.846, 6.158], [2.099, 0.94, 7.684], [7.146, 4.367, 5.372], [3.826, 4.817, 10.636], [7.797, 9.886, 6.279], [6.317, 4.708, 11.078], [8.14, 1.593, 4.223], [10.712, 7.438, 0.592], [2.566, 9.606, 6.933], [8.369, 7.639, 3.795], [1.685, 3.945, 3.545], [5.84, 7.018, 4.323], [1.47, 10.231, 3.505], [5.769, 5.714, 7.487], [11.018, 3.328, 5.285], [1.226, 2.934, 9.998], [3.27, 7.767, 4.72], [1.186, 1.414, 4.05], [6.376, 9.621, 8.596], [8.926, 9.352, 1.715], [0.0, 5.788, 9.978], [10.398, 11.135, 0.395], [0.4, 3.992, 7.751], [4.588, 6.566, 0.991]], "Si": [[11.099, 4.674, 6.347], [6.651, 1.692, 0.635], [7.219, 10.564, 7.608], [1.736, 8.945, 2.551], [7.841, 8.614, 2.641], [3.734, 6.435, 10.771], [1.45, 10.694, 7.329], [2.403, 2.242, 10.947], [4.187, 5.482, 7.164], [1.296, 3.694, 1.929], [1.317, 2.836, 4.738]]}}, "structure_relaxed_by_dft": {"cubic_cell_side_angstrom": 11.189, "positions_angstrom": {"Al": [[0.806, 6.373, 0.253], [0.324, 11.104, 4.489], [3.586, 8.338, 6.337], [10.339, 9.166, 0.675]], "Hf": [[7.801, 5.023, 7.311], [4.71, 4.274, 1.564], [7.882, 1.915, 8.401], [5.565, 4.922, 4.316], [0.593, 0.449, 1.752], [9.457, 6.899, 10.169], [7.212, 8.224, 5.36], [10.168, 10.971, 9.569], [8.826, 3.266, 4.911], [4.626, 7.601, 2.819], [6.533, 6.698, 0.169], [10.498, 3.823, 9.669], [2.208, 2.831, 7.996], [8.195, 0.305, 2.768], [5.972, 7.726, 8.213], [5.251, 3.455, 9.778], [2.174, 6.148, 4.233], [8.333, 4.365, 1.562]], "O": [[6.784, 0.186, 1.247], [3.804, 4.165, 8.054], [0.983, 5.694, 5.744], [9.018, 5.148, 8.937], [3.556, 6.939, 7.489], [5.18, 2.495, 0.663], [6.795, 1.867, 10.199], [2.682, 3.217, 1.107], [3.319, 8.914, 2.175], [6.504, 8.054, 1.795], [4.836, 3.403, 3.311], [7.242, 9.867, 3.567], [2.297, 7.074, 10.906], [6.67, 3.602, 8.385], [9.725, 9.006, 10.135], [9.667, 3.905, 0.204], [7.728, 2.407, 1.554], [0.569, 10.362, 8.677], [9.22, 4.254, 3.251], [8.521, 11.038, 8.466], [7.665, 7.128, 6.962], [5.359, 8.53, 6.388], [0.823, 9.497, 1.265], [0.294, 2.459, 1.753], [8.714, 3.002, 6.966], [9.79, 1.87, 9.331], [6.437, 5.151, 2.345], [4.893, 7.165, 9.882], [2.016, 0.817, 0.38], [7.439, 7.273, 9.661], [10.222, 0.103, 3.235], [0.976, 5.146, 1.445], [3.558, 2.23, 9.761], [8.42, 6.27, 0.629], [1.26, 7.459, 3.028], [6.561, 0.841, 7.371], [9.592, 5.207, 6.191], [3.929, 5.172, 5.563], [2.276, 3.009, 5.986], [3.776, 5.731, 3.017], [0.311, 10.83, 6.152], [2.089, 0.938, 7.68], [7.153, 4.363, 5.364], [3.81, 4.816, 10.613], [7.776, 9.876, 6.269], [6.302, 4.689, 11.068], [8.102, 1.596, 4.222], [10.664, 7.423, 0.601], [2.546, 9.578, 6.923], [8.376, 7.63, 3.785], [1.7, 3.931, 3.544], [5.845, 7.002, 4.31], [1.428, 10.208, 3.47], [5.758, 5.714, 7.451], [11.009, 3.319, 5.274], [1.226, 2.925, 9.987], [3.276, 7.751, 4.693], [1.184, 1.401, 4.038], [6.349, 9.614, 8.587], [8.905, 9.354, 1.707], [0.017, 5.764, 9.985], [10.357, 11.125, 0.407], [0.416, 3.977, 7.739], [4.585, 6.563, 0.987]], "Si": [[11.091, 4.666, 6.334], [6.604, 1.648, 0.625], [7.189, 10.556, 7.594], [1.735, 8.926, 2.514], [7.832, 8.609, 2.637], [3.719, 6.437, 10.751], [1.436, 10.672, 7.325], [2.406, 2.229, 10.933], [4.176, 5.476, 7.138], [1.293, 3.686, 1.931], [1.331, 2.82, 4.734]]}}, "run_times": ["melt and quench on the learned potential PET-MAD-S 1.6 (with VASP's single points, to correct its pressure), 6 runs (97 to 102 atoms): 6,231 to 6,457 s each on 4 vCPUs (AMD EPYC).", "r²SCAN+rVV10 relaxation in VASP, 6 runs (97 to 102 atoms): 443 to 761 s each on 16 vCPUs (AMD EPYC).", "r²SCAN response to a field in VASP, 4 runs (97 to 102 atoms): 689 to 2,047 s each on 16 vCPUs (AMD EPYC, Intel Xeon).", "r²SCAN+rVV10 force constants in VASP, 4 runs (97 to 102 atoms): 595 to 648 s each on 16 vCPUs (AMD EPYC, Intel Xeon).", "r²SCAN+rVV10 elastic constants in VASP, 6 runs (97 to 102 atoms): 704 to 1,440 s each on 16 vCPUs (AMD EPYC, Intel Xeon).", "HSE06 levels in VASP, 4 runs (97 to 102 atoms): 222 to 338 s each on 16 vCPUs (AMD EPYC, Intel Xeon).", "r²SCAN optical spectrum in VASP, 4 runs (97 to 102 atoms): 472 to 716 s each on 16 vCPUs (AMD EPYC, Intel Xeon).", "r²SCAN response to a field in VASP (again, by damped steps, as the Born charges had missed their sum rule) (97 atoms): 1,391 s on 16 vCPUs (Intel Xeon)."]}